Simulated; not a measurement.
{"formula": "Sr2Zn3Sn5", "space_group": "Ibam", "property": "plasma frequency and Fermi velocity", "method": {"name": "r²SCAN", "program": "The DFT code and BoltzTraP2 26.3.1", "known_error": "In our tests on 28 metals, its plasma frequencies missed the measured ones by 13% in the median and were mostly too high, most of all in the magnets Fe and FeSn, at 1.7 and 2.6 times the measured."}, "notes": ["BoltzTraP2 interpolated the bands from 11600 irreducible k-points. The sums over the Fermi surface are at 300 K, without spin–orbit coupling. The plasma frequency is Drude's, unscreened. All electrons are taken to have one mean free path λ, which isn't calculated. Correlations that make electrons heavier are left out.", "The remaining notes are on the crystal's structure and ground state.", "r²SCAN puts grey tin, the reference for Sn, about 0.1 eV per atom too far below white tin, the metal (against the real difference in Mehl et al., arXiv:2010.07168). So a metal's formation energy can be about 0.1 eV too high for each Sn atom, as our fit to measured intermetallics also finds, with a wide scatter. That changes its energy above the hull only where elemental Sn is a competing phase."], "structure": {"cell": {"a": 11.007, "b": 13.884, "c": 6.841}, "sites": [["Sr", "8j", 0.2423, 0.1258, 0], ["Zn", "4a", 0, 0, 0.25], ["Zn", "8j", 0.1293, 0.3769, 0], ["Sn", "4b", 0.5, 0, 0.25], ["Sn", "8g", 0, 0.258, 0.25], ["Sn", "8j", 0.1332, 0.8871, 0]], "relaxed_in": "r²SCAN", "starting_structure": "a calculated one from the Alexandria database"}, "values": {"plasma_frequency_eV": 4.58, "rms_fermi_velocity_1e5_m_per_s": 8.84, "resistivity_times_mean_free_path_1e-16_ohm_m2": 22.2, "lowest_plasma_frequency_eV": 2.11, "highest_plasma_frequency_eV": 5.42, "resistivity_times_mean_free_path_along_best_axis_1e-16_ohm_m2": 16.2, "resistivity_times_mean_free_path_along_worst_axis_1e-16_ohm_m2": 76.4}, "ground_state": {"method": "r²SCAN", "program": "dft", "energy_above_hull_meV_per_atom": 57, "magnetic_order": "none"}, "notes_on_the_results": {"notes": ["The plasma frequency is 5.42 eV along b, 5.40 along c and 2.11 along a, with a root mean square of 4.58. On their own k-mesh, these sums have 0.27 states per eV and atom at the Fermi level.", "The resistivity times λ is 16.2 × 10⁻¹⁶ Ω m² along b, 16.5 along c and 76.4 along a, with a harmonic mean of 22.2."]}, "run_times": {"this_property": ["r²SCAN single point with band energies, 22 runs (20 atoms, 96 k-points): from 11 s (bands at 38 k-points) to 8.7 min (bands at 1,450 k-points) on 16 vCPUs, summing to 52 min.", "BoltzTraP2, band interpolation and Boltzmann transport, 5 runs (20 atoms, 8 bands): from 5 s (38 irreducible k-points) to 21 s (1,408 irreducible k-points) on 4 vCPUs (AMD EPYC), summing to 49 s.", "BoltzTraP2, band interpolation and Boltzmann transport, 2 runs (20 atoms, 8 bands): 53 s (4,426 irreducible k-points) and 8.9 min (11,600 irreducible k-points) on 32 vCPUs (AMD EPYC).", "Together these used 19 vCPU-hours."]}}